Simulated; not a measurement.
{"formula": "Y2AgZn7", "space_group": "P-4m2", "property": "plasma frequency and Fermi velocity", "method": {"name": "r²SCAN", "program": "The DFT code and BoltzTraP2 26.3.1", "known_error": "In our tests on 28 metals, its plasma frequencies missed the measured ones by 13% in the median and were mostly too high, most of all in the magnets Fe and FeSn, at 1.7 and 2.6 times the measured."}, "notes": ["BoltzTraP2 interpolated the bands from 720 irreducible k-points. The sums over the Fermi surface are at 300 K, without spin–orbit coupling. The plasma frequency is Drude's, unscreened. All electrons are taken to have one mean free path λ, which isn't calculated. Correlations that make electrons heavier are left out."], "values": {"plasma_frequency_eV": 5.91, "rms_fermi_velocity_1e5_m_per_s": 6.92, "resistivity_times_mean_free_path_1e-16_ohm_m2": 10.2, "lowest_plasma_frequency_eV": 5.41, "highest_plasma_frequency_eV": 6.15, "resistivity_times_mean_free_path_along_best_axis_1e-16_ohm_m2": 9.12, "resistivity_times_mean_free_path_along_worst_axis_1e-16_ohm_m2": 13.2}, "structure": {"cell": {"a": 4.115, "c": 10.683}, "sites": [["Y", "2g", 0, 0.5, 0.2593], ["Ag", "1a", 0, 0, 0], ["Zn", "1b", 0.5, 0.5, 0], ["Zn", "1c", 0.5, 0.5, 0.5], ["Zn", "1d", 0, 0, 0.5], ["Zn", "2g", 0, 0.5, 0.6308], ["Zn", "2g", 0, 0.5, 0.8558]], "relaxed_in": "r²SCAN", "starting_structure": "a calculated one from the Alexandria database"}, "ground_state": {"method": "r²SCAN", "program": "dft", "energy_above_hull_meV_per_atom": 34, "magnetic_order": "none"}, "notes_on_the_results": {"notes": ["The plasma frequency is 6.15 eV in the ab plane and 5.41 along c, with a root mean square of 5.91. On their own k-mesh, these sums have 0.51 states per eV and atom at the Fermi level.", "The resistivity times λ is 9.12 × 10⁻¹⁶ Ω m² in the ab plane and 13.2 along c, with a harmonic mean of 10.2."]}, "run_times": {"this_property": ["r²SCAN single point with band energies (10 atoms, 256 k-points, bands at 50 k-points): 24 s on 4 vCPUs (AMD EPYC).", "r²SCAN single point with band energies, 6 runs (10 atoms, 256 k-points): from 12 s (bands at 126 k-points) to 26 s (bands at 320 k-points) on 16 vCPUs (AMD EPYC), summing to 2.1 min.", "BoltzTraP2, band interpolation and Boltzmann transport, 4 runs (10 atoms): from 11 s (7 bands, 50 irreducible k-points) to 14 s (8 bands, 720 irreducible k-points) on 4 vCPUs (Intel Xeon), summing to 50 s.", "Together these used 38 vCPU-minutes."]}}